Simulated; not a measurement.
{"formula": "Ti3VC3", "space_group": "Cmcm", "property": "surface energy and work function", "of": {"face": "(1 1 0)", "terminations": ["half a plane of TiC, with TiC at 1.43 Å beneath it as cut", "half a plane of TiC, with V at 0.17 Å beneath it as cut"]}, "method": {"name": "r²SCAN on a slab", "program": "dft", "known_error": "In our r²SCAN tests on four faces of Fe and Ni, work functions were 0.25 to 1.0 eV too low, and Fe's mean surface energy matched measurement; other magnets' are untested."}, "notes": ["The slab was started in the crystal's magnetic order, and no other was tried at the face.", "The surface stress is rough: in our test on one face of a metal, it went from 0.8 to 1.9 N/m with the mesh and the thickness.", "The moments are sizes, for each element's outermost atoms, however deep those lie. Each is within a sphere whose radius is about 0.4 of its atom's shortest bond, so a change in that bond at the face changes the value by that alone.", "The cut leaves half of one plane on each side, and a face that ends in a whole plane can have very different values.", "The cut breaks 23.0 Ti–V (2.89 to 3.11 Å), 19.2 Ti–Ti (2.93 to 3.09 Å), 11.5 Ti–C (2.09 to 2.19 Å), 7.7 V–V (3.35 Å) and 5.8 V–C (1.99 Å) bonds per nm², for the two new faces together.", "The slab's two sides differ, so its energy and stress are their means, and any pair of numbers is in the order of the terminations.", "The slab is bare and stoichiometric. A learned potential (PET-OMat) chose its cut and starting positions, from which r²SCAN relaxed it, with its middle held. A reconstruction may have been missed, and no other thickness was tried.", "The remaining notes are on the crystal's structure and ground state.", "r²SCAN can give a metal moments that are too large, or that the real one lacks, and can choose the wrong order."], "structure": {"cell": {"a": 8.284, "b": 8.668, "c": 4.35}, "sites": [["Ti", "4c", 0, 0.1135, 0.25], ["Ti", "8g", 0.2472, 0.3763, 0.25], ["V", "4c", 0, 0.6468, 0.25], ["C", "4c", 0, 0.8731, 0.25], ["C", "8g", 0.2391, 0.6243, 0.25]], "relaxed_in": "r²SCAN", "starting_structure": "a calculated one from the Alexandria database", "slab": {"atoms": 56, "thickness_A": 12.0, "surface_cell": {"a": 4.35, "b": 11.99, "gamma": 90.0}}}, "values": {"mean_surface_energy_J_per_m2": 2.87, "work_function_eV": [3.58, 3.18], "mean_tensile_surface_stress_averaged_over_directions_N_per_m": 1.0, "outer_atoms_move_out_from_slab_middle_A": [{"Ti": -0.19, "C": -0.05}, {"Ti": -0.09, "C": 0.0}], "moment_within_spheres_of_topmost_atoms_μB": [{"V": {"least": 0.47, "greatest": 1.1}}, {"V": 0.9}], "their_moment_within_spheres_in_the_crystal_μB": [{"V": 0.48}, {"V": 0.48}]}, "ground_state": {"method": "r²SCAN", "program": "dft", "energy_above_hull_meV_per_atom": 78, "magnetic_order": "antiferromagnetic"}, "notes_on_the_results": {"notes": ["Another cut of this face gives 2.77 J/m², as the mean of its two sides."]}, "run_times": {"this_property": ["The learned potential PET-OMat, first guess at the structure, which DFT may not use (14 atoms): 8 s on 4 vCPUs (AMD EPYC).", "The learned potential PET-OMat, screening and relaxations of candidate slabs, 3 runs (at most 96 atoms): from 65 s (1 face) to 2.6 min (12 faces) on 16 vCPUs, summing to 5.0 min.", "r²SCAN relaxation in a fixed cell, 5 runs (spin-polarised, cell with vacuum): from 77 s (42 atoms, 49 k-points, 5 steps) to 4.0 min (56 atoms, 36 k-points, 5 steps) on 16 vCPUs, summing to 12 min.", "r²SCAN single point, 9 runs (spin-polarised): from 65 s (14 atoms, 1,365 k-points) to 3.4 min (42 atoms, 100 k-points, cell with vacuum) on 16 vCPUs, summing to 19 min.", "Together these used 9.5 vCPU-hours.", "These runs were for 5 cuts of its faces together."]}}